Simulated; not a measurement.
{"formula": "Sc2Pd9Sn", "space_group": "P4/mmm", "property": "electric field gradients and quadrupole couplings", "method": {"name": "r²SCAN", "program": "our DFT code", "known_error": "In our tests on 74 crystals, 83 quadrupole couplings of various elements lay typically 10% from the measured ones, and within 25% four times in five, though small ones can be far off."}, "notes": ["The gradients are for atoms at rest. Vzz is the tensor's principal value of largest size. A coupling is the size of eQVzz/h, for the isotope's tabulated quadrupole moment Q (Stone, IAEA, INDC(NDS)-0833, 2021). A site's number counts its element's sites in the structure's order.", "Spin–orbit coupling is left out, which can move the gradients at and beside Sn. In our tests it moved some heavy elements' by next to nothing, and Bi's in Bi₂Se₃ by over half.", "At Pd1, Pd2, Pd3 and Pd4, a coarser mesh of k-points may change the gradient by up to a quarter, or by 0.04 × 10²¹ V/m² where it is small."], "caution": "Some of these results are doubtful; see the notes after them.", "values": {"sites": {"Sc": {"Vzz_1e21_V_per_m2": 0.24, "asymmetry": 0.0, "Vzz_axis": "along c", "isotope": "45Sc", "quadrupole_coupling_size_MHz": 1.26, "highest_NQR_line_MHz": 0.269}, "Pd1": {"Vzz_1e21_V_per_m2": -6.71, "asymmetry": 0.0, "isotope": "105Pd", "quadrupole_coupling_size_MHz": 107, "highest_NQR_line_MHz": 32.1}, "Pd2": {"Vzz_1e21_V_per_m2": -8.54, "asymmetry": 0.04, "isotope": "105Pd", "quadrupole_coupling_size_MHz": 136, "highest_NQR_line_MHz": 40.9}, "Pd3": {"Vzz_1e21_V_per_m2": -8.26, "asymmetry": 0.0, "isotope": "105Pd", "quadrupole_coupling_size_MHz": 132, "highest_NQR_line_MHz": 39.5}, "Pd4": {"Vzz_1e21_V_per_m2": -7.97, "asymmetry": 0.07, "isotope": "105Pd", "quadrupole_coupling_size_MHz": 127, "highest_NQR_line_MHz": 38.1}, "Sn": {"Vzz_1e21_V_per_m2": null}}}, "structure": {"cell": {"a": 3.993, "c": 11.894}, "sites": [["Sc", "2g", 0, 0, 0.3345], ["Pd", "1c", 0.5, 0.5, 0], ["Pd", "2e", 0, 0.5, 0.5], ["Pd", "2h", 0.5, 0.5, 0.3333], ["Pd", "4i", 0, 0.5, 0.1676], ["Sn", "1a", 0, 0, 0]], "relaxed_in": "r²SCAN", "starting_structure": "a calculated one from the Alexandria database"}, "ground_state": {"method": "r²SCAN", "program": "our DFT code", "energy_above_hull_meV_per_atom": 0, "magnetic_order": "none"}, "notes_on_the_results": {"notes": ["In 10²¹ V/m², Vzz comes out as −0.08 (asymmetry 0.00) at Sn. That isn't given as a value, since it changes much with the k-points.", "The gradient at Pd1, Pd2, Pd3 and Pd4 is what is left of large parts that cancel. In our repeats of gradients over 0.3 × 10²¹ V/m² that passed our other checks, our DFT code's and VASP's sizes differed by over a quarter at 3 of 36 sites of Pd and 12 of 55 of Pt."]}, "run_times": {"this_property": ["Our DFT code, r²SCAN single point with electric field gradients (12 atoms, 968 k-points): 12 s on 16 vCPUs (AMD EPYC).", "Our DFT code, r²SCAN single point with electric field gradients (12 atoms, 486 k-points): 30 s on 4 vCPUs (AMD EPYC).", "Together these used 5.2 vCPU-minutes."]}}